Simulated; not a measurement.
{"material": "amorphous Sr₀.₇Ge₀.₃O₁.₃ on Si", "family": "amorphous insulators on silicon, germanium and other cubic channels", "design": {"channel": "Si", "host": "Sr", "guest": "Ge", "share": 0.3, "nitrogen": 0}, "what": "one periodic stack of amorphous Sr₀.₇Ge₀.₃O₁.₃ and Si(001), with two interfaces", "formula": "Sr35Ge15O81Si88", "method": "A stack is periodic, with two abrupt interfaces on Si(001), and has no native oxide, interlayer, hydrogen or fixed charge. The insulator has just enough extra anions to take the electrons of the faces' cut bonds. The insulator was melted and quenched between the faces by the learned potential PET-MAD, with every mass set to 25 u, under restraints that keep the channel whole, its back bonds free of anions, the anions apart and the film unpolarised. Then r²SCAN relaxed it for up to about eight steps at one k-point, with the channel's inner planes held, and lined up the two sides by the potentials at their atoms. The insulator's edges are medians over 6 cells of the glass alone, which PET-MAD quenched and r²SCAN relaxed. They are from PBE0 with 1/ε∞ of exact exchange, in one snapshot of PET-MAD's zero-point and 300 K vibrations. The channel's edges are HSE06's at r²SCAN's lattice, with the valence edge raised as spin–orbit coupling raises r²SCAN's. The code is our DFT code, but for the channel's lattice and spin–orbit shift and the glass's ε∞, which are VASP's.", "check_against_measurements": {"summary": "This method failed its check, against internal photoemission from one group on 12 channels and photoemission from seven groups on silicon. Between channels, a change in the insulator's conduction edge over the channel's valence edge was 0.68 eV off (root mean square), where 0.5 was allowed and predicting no change gives 0.70. A change of insulator was 0.69 eV off for electrons, against 0.64, and 0.87 for holes, against 0.92. Without silica, both were about twice as far off as predicting no change. Against internal photoemission, the conduction edges of insulators other than silica lay 0.5 eV too low on silicon, on average, and 0.5 eV too high on germanium. Barriers for holes were 0.7 eV too high on average, and Al₂O₃'s and HfO₂'s on silicon 0.9 to 2.3 eV too high. Nine of the alloy channels weren't compared, SiGe among them. The channel's gap, which the barrier for electrons subtracts, is unchecked, as are the density, the permittivity and the bonds.", "properties": {}}, "caveats": ["The potential feels no long-range field, and it sets where the ions near the interface end up, and so the interface's dipole. Melting eight pairs again in r²SCAN moved their mean barriers by up to 0.7 eV, and the standard errors leave that out.", "A stack has a gap if r²SCAN gives it over 0.3 eV at its one k-point. The others are averaged in, and the mean is unsound if they are the majority.", "By our own rule, a cell is partly crystallised if its cations' strongest Bragg peak is over half a perfect crystal's. Glassy ones have 0.15 to 0.4 of it, and some lie between.", "The hybrid's gaps of these glasses can miss those of real films by about 2 eV either way. Silica's is 9.9 eV against a measured 8.9 (Afanas'ev and Stesmans, 2000)."], "this_stack": {"electron_barrier_ev": 1.271, "hole_barrier_ev": 2.771, "r2scan_gap_at_one_k_point_ev": 0.402}, "mean_of_all_stacks": {"electron_barrier_ev": 0.93, "hole_barrier_ev": 3.112, "percent_with_a_gap": 80.0}, "partly_crystallised": false, "strongest_bragg_peak_of_the_cations": 0.208, "mean_atom_of_the_channel_faces": {"bonds_to_insulator_anions": 2.312, "bonds_to_insulator_cations": 0.0, "bonds_along_the_face": 0.0, "share_with_under_four_bonds": 0.0}, "largest_force_left_ev_angstrom": 0.343, "quench_ps": 13.8, "structure_from_learned_potential": {"lattice_angstrom": [[10.88, 0.0, 0.0], [0.0, 10.88, 0.0], [0.0, 0.0, 34.453]], "sites_fractional": [["Si", 0.0275, 0.0074, 0.394], ["Si", 0.2022, 0.2392, 0.4074], ["Si", 0.9983, 0.4303, 0.4112], ["Si", 0.2756, 0.7546, 0.3896], ["Si", 0.4764, 0.9772, 0.3946], ["Si", 0.77, 0.2561, 0.3984], ["Si", 0.5138, 0.5178, 0.3914], ["Si", 0.7435, 0.7134, 0.3967], ["Si", 0.1274, 0.377, 0.3564], ["Si", 0.3652, 0.129, 0.3582], ["Si", 0.1282, 0.8668, 0.3536], ["Si", 0.3838, 0.6236, 0.3494], ["Si", 0.6263, 0.3653, 0.3572], ["Si", 0.8843, 0.1246, 0.3566], ["Si", 0.6343, 0.8719, 0.3584], ["Si", 0.8852, 0.6082, 0.3569], ["Si", 0.0022, 0.2522, 0.316], ["Si", 0.2517, 0.0013, 0.316], ["Si", 0.995, 0.7441, 0.3164], ["Si", 0.2494, 0.499, 0.3151], ["Si", 0.4965, 0.245, 0.3173], ["Si", 0.7529, 0.001, 0.3177], ["Si", 0.5088, 0.7567, 0.3146], ["Si", 0.7504, 0.4972, 0.317], ["Si", 0.125, 0.125, 0.2763], ["Si", 0.375, 0.375, 0.2763], ["Si", 0.125, 0.625, 0.2763], ["Si", 0.375, 0.875, 0.2763], ["Si", 0.625, 0.125, 0.2763], ["Si", 0.875, 0.375, 0.2763], ["Si", 0.625, 0.625, 0.2763], ["Si", 0.875, 0.875, 0.2763], ["Si", 0.0, 0.0, 0.2368], ["Si", 0.25, 0.25, 0.2368], ["Si", 0.0, 0.5, 0.2368], ["Si", 0.25, 0.75, 0.2368], ["Si", 0.5, 0.0, 0.2368], ["Si", 0.75, 0.25, 0.2368], ["Si", 0.5, 0.5, 0.2368], ["Si", 0.75, 0.75, 0.2368], ["Si", 0.125, 0.375, 0.1974], ["Si", 0.375, 0.125, 0.1974], ["Si", 0.125, 0.875, 0.1974], ["Si", 0.375, 0.625, 0.1974], ["Si", 0.625, 0.375, 0.1974], ["Si", 0.875, 0.125, 0.1974], ["Si", 0.625, 0.875, 0.1974], ["Si", 0.875, 0.625, 0.1974], ["Si", 0.0, 0.25, 0.1579], ["Si", 0.25, 0.0, 0.1579], ["Si", 0.0, 0.75, 0.1579], ["Si", 0.25, 0.5, 0.1579], ["Si", 0.5, 0.25, 0.1579], ["Si", 0.75, 0.0, 0.1579], ["Si", 0.5, 0.75, 0.1579], ["Si", 0.75, 0.5, 0.1579], ["Si", 0.125, 0.125, 0.1184], ["Si", 0.375, 0.375, 0.1184], ["Si", 0.125, 0.625, 0.1184], ["Si", 0.375, 0.875, 0.1184], ["Si", 0.625, 0.125, 0.1184], ["Si", 0.875, 0.375, 0.1184], ["Si", 0.625, 0.625, 0.1184], ["Si", 0.875, 0.875, 0.1184], ["Si", 0.9976, 0.0076, 0.0789], ["Si", 0.2479, 0.2488, 0.0797], ["Si", 0.999, 0.5053, 0.0768], ["Si", 0.2519, 0.7516, 0.0791], ["Si", 0.5033, 0.9954, 0.0785], ["Si", 0.7477, 0.2513, 0.0758], ["Si", 0.5026, 0.4949, 0.0768], ["Si", 0.7505, 0.7525, 0.0786], ["Si", 0.1253, 0.3721, 0.04], ["Si", 0.3352, 0.0824, 0.0458], ["Si", 0.1672, 0.9216, 0.0465], ["Si", 0.3735, 0.6254, 0.0401], ["Si", 0.6256, 0.3725, 0.0318], ["Si", 0.8723, 0.125, 0.037], ["Si", 0.6327, 0.8798, 0.0375], ["Si", 0.879, 0.6411, 0.0362], ["Si", 0.0165, 0.2381, 0.9976], ["Si", 0.225, 0.0281, 0.9906], ["Si", 0.9205, 0.7861, 0.9838], ["Si", 0.2615, 0.4842, 0.0011], ["Si", 0.5002, 0.3251, 0.973], ["Si", 0.7791, 0.9735, 0.9911], ["Si", 0.5199, 0.7298, 0.0025], ["Si", 0.7381, 0.528, 0.9974], ["Sr", 0.7724, 0.2605, 0.9241], ["Sr", 0.2319, 0.4717, 0.4697], ["O", 0.4099, 0.3549, 0.6469], ["O", 0.0051, 0.5299, 0.4457], ["O", 0.1641, 0.3295, 0.6865], ["O", 0.9702, 0.9565, 0.4339], ["Ge", 0.1613, 0.2096, 0.5571], ["O", 0.9555, 0.103, 0.7064], ["O", 0.6391, 0.3167, 0.861], ["O", 0.7769, 0.8175, 0.9692], ["Ge", 0.9413, 0.6406, 0.7803], ["O", 0.6954, 0.2616, 0.6134], ["O", 0.6321, 0.6721, 0.5188], ["O", 0.621, 0.6214, 0.4047], ["O", 0.4812, 0.0541, 0.7506], ["O", 0.1932, 0.5256, 0.9619], ["O", 0.4442, 0.4882, 0.4313], ["Sr", 0.5799, 0.1671, 0.8042], ["O", 0.4004, 0.3648, 0.7293], ["Ge", 0.4794, 0.5076, 0.7497], ["O", 0.5673, 0.3962, 0.9359], ["O", 0.3741, 0.402, 0.8756], ["O", 0.3156, 0.9009, 0.7208], ["Sr", 0.482, 0.2585, 0.5784], ["Sr", 0.7849, 0.4945, 0.8407], ["O", 0.9603, 0.7509, 0.5936], ["O", 0.9439, 0.8021, 0.7633], ["Ge", 0.9898, 0.2166, 0.8609], ["O", 0.6931, 0.1258, 0.6833], ["Sr", 0.0711, 0.286, 0.7539], ["O", 0.5119, 0.5728, 0.6959], ["Ge", 0.0751, 0.7637, 0.6309], ["O", 0.2202, 0.1168, 0.767], ["O", 0.3718, 0.3963, 0.9839], ["Sr", 0.9689, 0.9813, 0.5704], ["Sr", 0.17, 0.7339, 0.7406], ["O", 0.2868, 0.1471, 0.5828], ["O", 0.6034, 0.422, 0.5044], ["O", 0.5764, 0.8623, 0.8904], ["O", 0.0352, 0.2005, 0.5901], ["Sr", 0.9696, 0.1484, 0.4724], ["O", 0.3962, 0.8298, 0.8275], ["Sr", 0.6685, 0.6919, 0.9197], ["O", 0.4504, 0.1998, 0.9547], ["O", 0.1725, 0.3584, 0.5371], ["O", 0.0137, 0.1794, 0.8122], ["Sr", 0.5207, 0.2837, 0.4569], ["O", 0.5129, 0.013, 0.4385], ["Ge", 0.8168, 0.1803, 0.7168], ["Ge", 0.3274, 0.0559, 0.7362], ["Ge", 0.6156, 0.6851, 0.6763], ["O", 0.8399, 0.1047, 0.525], ["O", 0.1491, 0.9068, 0.6208], ["Ge", 0.7012, 0.1084, 0.63], ["O", 0.1395, 0.0999, 0.4102], ["O", 0.0297, 0.5539, 0.7435], ["Sr", 0.6337, 0.3821, 0.6736], ["O", 0.9411, 0.3665, 0.8724], ["Sr", 0.5167, 0.9696, 0.6818], ["O", 0.579, 0.5612, 0.8692], ["Sr", 0.6639, 0.0349, 0.4928], ["Sr", 0.1093, 0.1211, 0.6538], ["Sr", 0.8443, 0.2907, 0.5638], ["Ge", 0.3242, 0.3087, 0.6873], ["Sr", 0.9986, 0.5219, 0.9267], ["O", 0.0921, 0.6689, 0.8109], ["O", 0.3288, 0.1382, 0.6891], ["Ge", 0.2964, 0.7161, 0.5271], ["O", 0.9064, 0.6583, 0.8728], ["Sr", 0.8682, 0.9824, 0.8132], ["O", 0.1429, 0.6129, 0.631], ["Ge", 0.5405, 0.5431, 0.5311], ["Sr", 0.2255, 0.0318, 0.8343], ["Sr", 0.3749, 0.5825, 0.6287], ["Sr", 0.0713, 0.5542, 0.5647], ["Sr", 0.3226, 0.0568, 0.484], ["O", 0.5292, 0.5058, 0.5798], ["O", 0.2605, 0.9689, 0.9495], ["O", 0.3616, 0.8483, 0.507], ["O", 0.8642, 0.507, 0.5485], ["Sr", 0.7902, 0.5374, 0.483], ["O", 0.392, 0.5874, 0.5095], ["O", 0.7922, 0.7371, 0.4402], ["O", 0.8384, 0.3356, 0.705], ["O", 0.7389, 0.5949, 0.658], ["Sr", 0.2456, 0.7394, 0.9474], ["O", 0.8564, 0.3755, 0.412], ["Ge", 0.531, 0.4132, 0.8837], ["O", 0.0469, 0.8878, 0.8568], ["O", 0.0188, 0.7618, 0.6787], ["Sr", 0.0313, 0.7486, 0.4516], ["O", 0.1714, 0.6669, 0.8858], ["O", 0.4433, 0.0654, 0.856], ["O", 0.4962, 0.1507, 0.5139], ["O", 0.9732, 0.299, 0.9576], ["O", 0.1269, 0.1649, 0.8844], ["O", 0.7936, 0.5065, 0.9545], ["O", 0.7275, 0.0569, 0.9562], ["O", 0.0168, 0.7496, 0.951], ["Sr", 0.5045, 0.9948, 0.9405], ["Sr", 0.5036, 0.8205, 0.7659], ["Sr", 0.3349, 0.6112, 0.839], ["O", 0.8753, 0.1135, 0.8777], ["Sr", 0.363, 0.9346, 0.5911], ["O", 0.6522, 0.8034, 0.7091], ["O", 0.0795, 0.3136, 0.4321], ["O", 0.3017, 0.2534, 0.4418], ["O", 0.3797, 0.859, 0.4031], ["O", 0.5544, 0.0513, 0.6167], ["Sr", 0.7483, 0.6572, 0.5874], ["Ge", 0.5152, 0.9216, 0.8486], ["Ge", 0.0479, 0.7248, 0.858], ["O", 0.3082, 0.7205, 0.5766], ["O", 0.1522, 0.6708, 0.5097], ["O", 0.7676, 0.1381, 0.7627], ["O", 0.7279, 0.1935, 0.4386], ["O", 0.3676, 0.6201, 0.7642], ["O", 0.6174, 0.6199, 0.9898], ["O", 0.8267, 0.0156, 0.6223], ["Sr", 0.0117, 0.9929, 0.9203], ["O", 0.1276, 0.1399, 0.981], ["O", 0.936, 0.9386, 0.9905], ["Sr", 0.974, 0.5189, 0.6803], ["O", 0.5306, 0.7579, 0.6391], ["Sr", 0.4892, 0.729, 0.4587], ["O", 0.1282, 0.0981, 0.5202], ["Sr", 0.8653, 0.8886, 0.7045], ["Sr", 0.2557, 0.2882, 0.9247], ["O", 0.6338, 0.9421, 0.8134], ["O", 0.2353, 0.6881, 0.4291], ["O", 0.4665, 0.7782, 0.9617]]}, "structure_after_r2scan": {"lattice_angstrom": [[10.88, 0.0, 0.0], [0.0, 10.88, 0.0], [0.0, 0.0, 34.453]], "sites_fractional": [["Si", 0.0264, 0.0078, 0.3946], ["Si", 0.1869, 0.2423, 0.4095], ["Si", 0.99, 0.429, 0.4117], ["Si", 0.2733, 0.7577, 0.3905], ["Si", 0.4717, 0.9813, 0.3969], ["Si", 0.7627, 0.2614, 0.3982], ["Si", 0.5137, 0.5162, 0.3932], ["Si", 0.7388, 0.7154, 0.3987], ["Si", 0.1254, 0.3786, 0.3564], ["Si", 0.3672, 0.1275, 0.3568], ["Si", 0.1257, 0.8674, 0.3541], ["Si", 0.3843, 0.6253, 0.3515], ["Si", 0.6216, 0.366, 0.357], ["Si", 0.8818, 0.1268, 0.3584], ["Si", 0.6306, 0.8742, 0.3592], ["Si", 0.8793, 0.6148, 0.3562], ["Si", 0.0007, 0.251, 0.3167], ["Si", 0.2501, 0.0001, 0.3161], ["Si", 0.9961, 0.745, 0.3161], ["Si", 0.2512, 0.5008, 0.3159], ["Si", 0.4954, 0.246, 0.3167], ["Si", 0.7532, 0.0016, 0.3183], ["Si", 0.5077, 0.756, 0.3152], ["Si", 0.748, 0.4962, 0.317], ["Si", 0.125, 0.125, 0.2763], ["Si", 0.375, 0.375, 0.2763], ["Si", 0.125, 0.625, 0.2763], ["Si", 0.375, 0.875, 0.2763], ["Si", 0.625, 0.125, 0.2763], ["Si", 0.875, 0.375, 0.2763], ["Si", 0.625, 0.625, 0.2763], ["Si", 0.875, 0.875, 0.2763], ["Si", 0.0, 0.0, 0.2368], ["Si", 0.25, 0.25, 0.2368], ["Si", 0.0, 0.5, 0.2368], ["Si", 0.25, 0.75, 0.2368], ["Si", 0.5, 0.0, 0.2368], ["Si", 0.75, 0.25, 0.2368], ["Si", 0.5, 0.5, 0.2368], ["Si", 0.75, 0.75, 0.2368], ["Si", 0.125, 0.375, 0.1974], ["Si", 0.375, 0.125, 0.1974], ["Si", 0.125, 0.875, 0.1974], ["Si", 0.375, 0.625, 0.1974], ["Si", 0.625, 0.375, 0.1974], ["Si", 0.875, 0.125, 0.1974], ["Si", 0.625, 0.875, 0.1974], ["Si", 0.875, 0.625, 0.1974], ["Si", 0.0, 0.25, 0.1579], ["Si", 0.25, 0.0, 0.1579], ["Si", 0.0, 0.75, 0.1579], ["Si", 0.25, 0.5, 0.1579], ["Si", 0.5, 0.25, 0.1579], ["Si", 0.75, 0.0, 0.1579], ["Si", 0.5, 0.75, 0.1579], ["Si", 0.75, 0.5, 0.1579], ["Si", 0.125, 0.125, 0.1184], ["Si", 0.375, 0.375, 0.1184], ["Si", 0.125, 0.625, 0.1184], ["Si", 0.375, 0.875, 0.1184], ["Si", 0.625, 0.125, 0.1184], ["Si", 0.875, 0.375, 0.1184], ["Si", 0.625, 0.625, 0.1184], ["Si", 0.875, 0.875, 0.1184], ["Si", 0.9979, 0.0073, 0.0798], ["Si", 0.2453, 0.2515, 0.0799], ["Si", 0.9977, 0.5052, 0.0771], ["Si", 0.2521, 0.7496, 0.0791], ["Si", 0.502, 0.9962, 0.0789], ["Si", 0.7428, 0.2545, 0.0767], ["Si", 0.5017, 0.4952, 0.078], ["Si", 0.7507, 0.7511, 0.0788], ["Si", 0.1194, 0.3715, 0.0398], ["Si", 0.33, 0.0824, 0.0472], ["Si", 0.1684, 0.9221, 0.0471], ["Si", 0.3684, 0.6158, 0.0411], ["Si", 0.619, 0.3765, 0.0325], ["Si", 0.8711, 0.1295, 0.0405], ["Si", 0.6292, 0.8774, 0.0387], ["Si", 0.8756, 0.6356, 0.0366], ["Si", 0.008, 0.2366, 0.9992], ["Si", 0.2195, 0.0311, 0.9913], ["Si", 0.9097, 0.7768, 0.9841], ["Si", 0.2553, 0.4786, 0.0003], ["Si", 0.4934, 0.3423, 0.973], ["Si", 0.7839, 0.9806, 0.9993], ["Si", 0.5121, 0.7255, 0.0057], ["Si", 0.7324, 0.527, 0.9985], ["Sr", 0.7466, 0.2669, 0.9279], ["Sr", 0.2224, 0.4707, 0.471], ["O", 0.3745, 0.3661, 0.6475], ["O", 0.0006, 0.5276, 0.4465], ["O", 0.1203, 0.343, 0.6832], ["O", 0.9712, 0.9551, 0.4348], ["Ge", 0.1352, 0.22, 0.5563], ["O", 0.9207, 0.1253, 0.7073], ["O", 0.6191, 0.3306, 0.865], ["O", 0.774, 0.807, 0.9661], ["Ge", 0.9018, 0.6694, 0.7799], ["O", 0.6665, 0.2736, 0.6121], ["O", 0.6151, 0.6735, 0.5186], ["O", 0.6234, 0.6168, 0.4081], ["O", 0.4488, 0.0785, 0.7518], ["O", 0.1901, 0.5424, 0.9642], ["O", 0.4464, 0.4866, 0.4339], ["Sr", 0.5436, 0.1879, 0.807], ["O", 0.3342, 0.3941, 0.7297], ["Ge", 0.4412, 0.5223, 0.7462], ["O", 0.5329, 0.4396, 0.9376], ["O", 0.3549, 0.4026, 0.8743], ["O", 0.2889, 0.9161, 0.7234], ["Sr", 0.4432, 0.2645, 0.5788], ["Sr", 0.7675, 0.4998, 0.8428], ["O", 0.9339, 0.7608, 0.5921], ["O", 0.9078, 0.8311, 0.7633], ["Ge", 0.9624, 0.2203, 0.8633], ["O", 0.6614, 0.1373, 0.6826], ["Sr", 0.0365, 0.2774, 0.7548], ["O", 0.4712, 0.59, 0.6933], ["Ge", 0.0439, 0.7739, 0.6307], ["O", 0.1864, 0.1223, 0.7697], ["O", 0.3476, 0.3682, 0.9829], ["Sr", 0.9436, 0.9903, 0.5691], ["Sr", 0.1376, 0.7512, 0.7418], ["O", 0.2477, 0.1518, 0.5866], ["O", 0.5902, 0.4173, 0.5098], ["O", 0.5414, 0.8807, 0.895], ["O", 0.9994, 0.222, 0.5854], ["Sr", 0.932, 0.1403, 0.471], ["O", 0.363, 0.8479, 0.8312], ["Sr", 0.6443, 0.6948, 0.9214], ["O", 0.5002, 0.2111, 0.952], ["O", 0.1734, 0.3672, 0.5385], ["O", 0.981, 0.181, 0.8142], ["Sr", 0.512, 0.2772, 0.4591], ["O", 0.5046, 0.024, 0.4405], ["Ge", 0.7792, 0.2015, 0.716], ["Ge", 0.2949, 0.0717, 0.7377], ["Ge", 0.5699, 0.7096, 0.6748], ["O", 0.8047, 0.0946, 0.5245], ["O", 0.1179, 0.9169, 0.6212], ["Ge", 0.6748, 0.1215, 0.6295], ["O", 0.1419, 0.0968, 0.4107], ["O", 0.9886, 0.581, 0.7436], ["Sr", 0.6036, 0.4083, 0.6677], ["O", 0.9196, 0.3711, 0.8743], ["Sr", 0.4808, 0.9921, 0.6823], ["O", 0.5507, 0.5768, 0.8673], ["Sr", 0.6203, 0.0119, 0.502], ["Sr", 0.0681, 0.1394, 0.6504], ["Sr", 0.8001, 0.2969, 0.5579], ["Ge", 0.2809, 0.3251, 0.6866], ["Sr", 0.9934, 0.5171, 0.9281], ["O", 0.0507, 0.6908, 0.8105], ["O", 0.2872, 0.1557, 0.6912], ["Ge", 0.2805, 0.7207, 0.5265], ["O", 0.8825, 0.6579, 0.8761], ["Sr", 0.8303, 0.9973, 0.8151], ["O", 0.1131, 0.6239, 0.6316], ["Ge", 0.5245, 0.5449, 0.5327], ["Sr", 0.1824, 0.0249, 0.8348], ["Sr", 0.3419, 0.5936, 0.6285], ["Sr", 0.0544, 0.5581, 0.5641], ["Sr", 0.2944, 0.0582, 0.4821], ["O", 0.5094, 0.5178, 0.5821], ["O", 0.2733, 0.9905, 0.9497], ["O", 0.3519, 0.8511, 0.507], ["O", 0.8474, 0.5119, 0.5463], ["Sr", 0.7727, 0.5408, 0.4807], ["O", 0.3767, 0.5888, 0.5112], ["O", 0.79, 0.7407, 0.4418], ["O", 0.7965, 0.3551, 0.7016], ["O", 0.6925, 0.6233, 0.6547], ["Sr", 0.2358, 0.7518, 0.9451], ["O", 0.8454, 0.3856, 0.4106], ["Ge", 0.5082, 0.4303, 0.8846], ["O", 0.004, 0.8945, 0.8608], ["O", 0.9857, 0.7743, 0.6781], ["Sr", 0.0263, 0.7464, 0.45], ["O", 0.1495, 0.6769, 0.8838], ["O", 0.3964, 0.0862, 0.8601], ["O", 0.4629, 0.1494, 0.5169], ["O", 0.9502, 0.2961, 0.961], ["O", 0.0966, 0.1615, 0.8862], ["O", 0.7828, 0.5033, 0.955], ["O", 0.7452, 0.0554, 0.9603], ["O", 0.0132, 0.7469, 0.9528], ["Sr", 0.5186, 0.9923, 0.9536], ["Sr", 0.4745, 0.8431, 0.769], ["Sr", 0.3147, 0.621, 0.8392], ["O", 0.8415, 0.1231, 0.8793], ["Sr", 0.3323, 0.9377, 0.5939], ["O", 0.6131, 0.8226, 0.7087], ["O", 0.0603, 0.3055, 0.4326], ["O", 0.29, 0.2606, 0.4426], ["O", 0.3726, 0.8667, 0.4056], ["O", 0.5296, 0.0619, 0.616], ["Sr", 0.7328, 0.6614, 0.585], ["Ge", 0.4755, 0.9439, 0.8541], ["Ge", 0.0172, 0.7324, 0.8599], ["O", 0.2783, 0.7275, 0.576], ["O", 0.1377, 0.6744, 0.5087], ["O", 0.7312, 0.1681, 0.7628], ["O", 0.7221, 0.2058, 0.4398], ["O", 0.3429, 0.6417, 0.7648], ["O", 0.6136, 0.6209, 0.9929], ["O", 0.8064, 0.035, 0.6231], ["Sr", 0.961, 0.998, 0.9242], ["O", 0.1138, 0.1359, 0.9817], ["O", 0.9305, 0.9216, 0.9988], ["Sr", 0.9533, 0.5254, 0.6811], ["O", 0.4737, 0.7858, 0.6411], ["Sr", 0.4694, 0.7206, 0.4577], ["O", 0.1028, 0.1105, 0.5189], ["Sr", 0.8318, 0.9054, 0.7027], ["Sr", 0.2846, 0.2279, 0.9159], ["O", 0.5937, 0.9687, 0.8186], ["O", 0.2372, 0.6908, 0.4308], ["O", 0.4565, 0.7753, 0.9653]]}, "definitions": "The barrier for holes is the channel's valence edge less the insulator's, and that for electrons is the insulator's conduction edge less the channel's. By our own rule, the glass's valence edge passes over one filled level for every 20 anions, which in oxides usually puts it 0.2 to 0.7 eV under the highest, and with nitrogen can put it further. Its conduction edge passes over up to as many empty levels that are spread over fewer than ten atoms.", "run_times": ["r²SCAN and HSE06 on the channel's crystal in our DFT code (8 atoms): 26 s on 16 vCPUs (Intel Xeon).", "melt, quench and vibrations of the glass with PET-MAD, 6 runs (106 atoms): 2,012 to 3,571 s each on 4 vCPUs (AMD EPYC).", "r²SCAN relaxation of the glass in our DFT code, 6 runs (106 atoms): 217 to 893 s each on 16 vCPUs (AMD EPYC, Intel Xeon).", "levels of the glass in our DFT code, once with HSE06 and twice with dielectric-dependent PBE0, 6 runs (106 atoms): 427 to 616 s each on 16 vCPUs (AMD EPYC, Intel Xeon).", "melt and quench of the insulator on the channel with PET-MAD, 10 runs (219 atoms): 464 to 1,565 s each on 16 vCPUs (AMD EPYC, Intel Xeon).", "r²SCAN relaxation of the stack in our DFT code, 10 runs (219 atoms): 166 to 361 s each on 16 vCPUs (AMD EPYC, Intel Xeon)."]}